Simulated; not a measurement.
{"formula": "NiPd4In5", "space_group": "P4/mmm", "property": "electric field gradients and quadrupole couplings", "method": {"name": "r²SCAN", "program": "dft", "known_error": "In our tests on 74 crystals, 83 quadrupole couplings of various elements lay typically 10% from the measured ones, and within 25% four times in five, though small ones can be far off."}, "notes": ["Spin–orbit coupling is left out, which can move the gradients at and beside In. In our tests it moved some heavy elements' by next to nothing, and Bi's in Bi₂Se₃ by over half."], "caution": "Some of these results are doubtful; see the notes after them.", "structure": {"cell": {"a": 3.224, "c": 16.337}, "sites": [["Ni", "1a", 0, 0, 0], ["Pd", "2g", 0, 0, 0.1934], ["Pd", "2g", 0, 0, 0.3977], ["In", "1d", 0.5, 0.5, 0.5], ["In", "2h", 0.5, 0.5, 0.0919], ["In", "2h", 0.5, 0.5, 0.2958]], "relaxed_in": "r²SCAN", "starting_structure": "a calculated one from the Alexandria database"}, "values": {"sites": null}, "ground_state": {"method": "r²SCAN", "program": "dft", "energy_above_hull_meV_per_atom": 35, "magnetic_order": "none"}, "notes_on_the_results": {"notes": ["The gradients are for atoms at rest. Vzz is the tensor's principal value of largest size, in 10²¹ V/m², and η its asymmetry. C_Q is the size of eQVzz/h, for ¹¹⁵In, which has spin 9/2 and Q = +772 mb (Stone, IAEA, INDC(NDS)-0833, 2021). A site's number counts its element's sites in the structure's order. None is given as a value, since a gradient at In didn't settle.", "The gradient at In1 didn't settle, since its Vzz of about −0.28 changes by 0.09 on a coarser mesh of k-points.", "At In2, Vzz = +0.197 along c (towards a neighbouring In) and η = 0, so ¹¹⁵In has C_Q = 3.68 MHz and its highest NQR line at 0.613 MHz. A coarser mesh of k-points changes it by 5%.", "At In3, Vzz = −0.35 along c and η = 0, so ¹¹⁵In has C_Q = 6.44 MHz and its highest NQR line at 1.07 MHz.", "By Löwdin's projections, In2's p orbital along the axis of Vzz holds 0.75 electrons, and the two across it 0.76 each on average; In3's p orbital along the axis of Vzz holds 0.72 electrons, and the two across it 0.72 each on average. These counts move charge from anions to cations, so they compare only between sites with like neighbours, and to about 0.03 electron. In our tests an imbalance of under 0.2 electron followed the gradient poorly.", "Vzz at other sites: Ni −0.76, Pd1 +0.14, Pd2 +1.13. Vzz at Pd1 is unsure, since it changes much with the k-points.", "At another element's site that isn't called unsure, a coarser mesh of k-points may change the gradient by up to a quarter, or by 0.04 × 10²¹ V/m² where it is small."]}, "run_times": {"this_property": ["r²SCAN single point with electric field gradients, 2 runs (10 atoms): 13 s (1,176 k-points) and 20 s (2,352 k-points) on 16 vCPUs.", "r²SCAN single point (10 atoms, 484 k-points): 36 s on 4 vCPUs (Intel Xeon).", "Together these used 11 vCPU-minutes."]}}